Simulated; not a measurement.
{"formula": "La5MnOs3O16", "space_group": "P-1", "property": "effective masses", "method": {"name": "r²SCAN+U without spin–orbit coupling or phonons, as the bare bands' conductivity masses, averaged over each edge's carriers at 300 K", "program": "The DFT code and BoltzTraP2 26.3.1"}, "notes": ["A carrier's mass is the harmonic mean over directions.", "The distance to the next band is the least at one k-point, among the states within 0.1 eV of the edge.", "Spin–orbit coupling on its heavy atoms can change the masses markedly.", "The moments are held in their order, which a real crystal may have lost at 300 K. Another order, even of nearly the same energy, can halve or double a heavy mass.", "Values are capped at 50 mₑ. A heavier mass is only rough, and the interpolation's noise can make it far too light.", "These masses can depend strongly on the U, and with the same U two codes differed by a quarter in one of our tests. Real carriers in such a crystal may hop as small polarons, which are left out.", "The remaining notes are on the crystal's structure and ground state.", "With spin–orbit coupling a gap in r²SCAN+U is usually too narrow, so it needn't be nearer the real one than the gap without.", "The magnetic orders were compared without spin–orbit coupling, which is strong on Os, and can change which is lowest.", "r²SCAN+U can choose the wrong magnetic order, or give one to a crystal that really has none."], "caution": "Some of these results are doubtful; see the notes after them.", "structure": {"cell": {"a": 5.665, "b": 5.672, "c": 10.17, "alpha": 93.97, "beta": 93.65, "gamma": 90.82}, "sites": [["La", "1a", 0, 0, 0], ["La", "2i", 0.0312, 0.5043, 0.7078], ["La", "2i", 0.4911, 0.972, 0.296], ["Mn", "1h", 0.5, 0.5, 0.5], ["Os", "1b", 0, 0, 0.5], ["Os", "2i", 0.4476, 0.4462, 0.1074], ["O", "2i", 0.0771, 0.0763, 0.6877], ["O", "2i", 0.1782, 0.2912, 0.4665], ["O", "2i", 0.2137, 0.6897, 0.1309], ["O", "2i", 0.2303, 0.2234, 0.1751], ["O", "2i", 0.2962, 0.8179, 0.4953], ["O", "2i", 0.3014, 0.779, 0.8688], ["O", "2i", 0.3165, 0.3087, 0.9317], ["O", "2i", 0.4607, 0.4604, 0.7032]], "relaxed_in": "r²SCAN+U (U = 1.7 eV on Mn)", "starting_structure": "a calculated one from the Materials Project"}, "values": {"electron_mass_mₑ": 2.4, "electron_masses_by_direction_mₑ": {"at 17° from the normal to the ac plane": 1.6, "at 17° from a": 1.7, "normal to the ab plane": "over 50"}, "electron_density_of_states_mass_mₑ": 2.8, "effective_density_of_conduction_states_at_300_K_per_cm3": 1.2e+20, "distance_to_the_next_conduction_band_of_its_spin_eV": 0.01, "hole_mass_mₑ": 9.0, "hole_masses_by_direction_mₑ": {"at 6° from b": 4.2, "at 6° from a": 11, "normal to the ab plane": "over 50"}, "hole_density_of_states_mass_mₑ": 6.6, "effective_density_of_valence_states_at_300_K_per_cm3": 4.3e+20, "distance_to_the_next_valence_band_of_its_spin_eV": 0.0}, "ground_state": {"method": "r²SCAN+U", "program": "dft", "energy_above_hull_meV_per_atom": 0, "magnetic_order": "antiferromagnetic"}, "notes_on_the_results": {"notes": ["Electrons: 1.56 mₑ at 17° from the normal to the ac plane, 1.68 at 17° from a and 3400 normal to the ab plane, with a harmonic mean of 2.42. Their density-of-states mass, with all bands and valleys, is 2.76 mₑ. At the edge's own wavevector, the next band of its spin lies 0.02 eV higher. Among the states within 0.1 eV of the edge, that vertical distance falls to about 0.01 eV.", "Holes: 4.19 mₑ at 6° from b, 10.9 at 6° from a and 260 normal to the ab plane, with a harmonic mean of 8.98. Their density-of-states mass, with all bands and valleys, is 6.63 mₑ. At the edge's own wavevector, the next band of its spin lies 0.04 eV lower. Among the states within 0.1 eV of the edge, that vertical distance falls to zero.", "The gap of these bands, 0.87 eV, is well under HSE06's, 1.78, but HSE06 can overstate the gaps of such compounds, so either may be the nearer.", "The magnetic cell is twice as large as the crystal's primitive cell. That folds the bands, so the next band can be the same one, brought from another wavevector.", "The remaining notes are on the crystal's structure and ground state.", "The ground state's band edges weren't searched for again with spin–orbit coupling, so its gap with that may be too wide.", "The crystal has moments on Os, which has no U, and in our tests on such compounds the gap in r²SCAN+U was typically a third of HSE06's."], "on_the_method": {"known_error": "We have no test on magnets or on bands as narrow as its holes', whose masses depend strongly on the functional and the U, and whose real carriers often hop as small polarons."}}, "run_times": {"this_property": ["r²SCAN+U single point with band energies, 8 runs (50 atoms, 64 k-points, spin-polarised): from 2.6 min (bands at 50 k-points) to 6.7 min (bands at 261 k-points) on 16 vCPUs (AMD EPYC), summing to 37 min.", "BoltzTraP2, band interpolation and Boltzmann transport (50 atoms, 24 bands, 569 irreducible k-points): 8 s on 4 vCPUs (Intel Xeon).", "Together these used 9.9 vCPU-hours."]}}